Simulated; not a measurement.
{"series": "Binding of L, with a charge of −1, to give Sc(III) with 2 × L, at a net charge of +1", "what_changes": "the ligand L", "about": "These values are gathered from the members' own records, and the series may have further members that aren't given here. A pair of members is compared in the methods that have both. The methods disagree on it if two put it in opposite orders, each by more than any stated margin, and it's otherwise too close to tell if one is within that margin. Signs are counted likewise. A percentage is null where the mean size is within the margin. Agreement between methods doesn't show that they're right.", "quantities": [{"quantity": "log₁₀ K of binding, with 12 outer waters", "methods_and_checks": ["Single points in def2-TZVPD and SMD water, with any CCSD(T) in a local approximation (DLPNO) and near its basis limit, on B3LYP-D4's structures and vibrations of the lowest forms that a learned potential proposed, at 25 °C. Any CCSD(T) has ωB97M-V's outer waters. All methods share their arrangements, which scatter by about 6 kJ/mol a solute, so small differences between members may be chance. Against 553 binding constants that were measured, or follow from measured constants, ωB97M-V's values with 12 outer waters were 2.5 powers of ten off on average (50% of their mean size), with a mean error of +1.8. The other methods' average misses were: PBE0-D3(BJ) 3.3, r²SCAN-D4 2.9, CCSD(T) 2.5 (on 131). Between like-charged cases that differ only in the ion or the ligand, the 2741 changes were off by 67% of their measured mean size, and 92% of the 1754 of a power of ten or more had the right sign. Within one oxidation state, the 2708 changes were off by 67% of their measured mean size, and 92% of the 1736 of a power of ten or more had the right sign. The check of ωB97M-V, whose marks were 2 powers of ten, 50% and 85%, was missed."], "members": [{"member": "chloride, as Cl⁻", "note": "[ScCl(H₂O)₅]²⁺ + Cl⁻ ⇌ [ScCl₂(H₂O)₅]⁺.", "ωB97M-V": -0.4, "PBE0-D3(BJ)": -2.4, "r²SCAN-D4": -1.3, "CCSD(T)": 0.5}, {"member": "fluoride, as F⁻", "note": "[ScF(H₂O)₅]²⁺ + F⁻ ⇌ [ScF₂(H₂O)₄]⁺ + H₂O.", "ωB97M-V": 9.1, "PBE0-D3(BJ)": 8.6, "r²SCAN-D4": 8.8, "CCSD(T)": 10.4}, {"member": "glycinate, as C₂H₄NO₂⁻", "note": "[Sc(C₂H₅NO₂)(OH)(H₂O)₄]²⁺ + C₂H₄NO₂⁻ ⇌ [Sc(C₂H₄NO₂)₂(H₂O)₃]⁺ + 2 H₂O.", "ωB97M-V": 6.0, "PBE0-D3(BJ)": 7.2, "r²SCAN-D4": 4.3}, {"member": "peroxide, as HO₂⁻", "note": "[Sc(HO₂)(H₂O)₅]²⁺ + HO₂⁻ ⇌ [Sc(HO₂)₂(H₂O)₄]⁺ + H₂O.", "ωB97M-V": 7.2, "PBE0-D3(BJ)": 6.1, "r²SCAN-D4": 7.1, "CCSD(T)": 8.1}, {"member": "phosphate, as H₂PO₄⁻", "note": "[Sc(H₂PO₄)(H₂O)₅]²⁺ + H₂PO₄⁻ ⇌ [Sc(H₂PO₄)₂(H₂O)₄]⁺ + H₂O.", "ωB97M-V": 3.6, "PBE0-D3(BJ)": 4.2, "r²SCAN-D4": 2.4}, {"member": "silicate, as H₃SiO₄⁻", "note": "[Sc(H₃SiO₄)(H₂O)₅]²⁺ + H₃SiO₄⁻ ⇌ [Sc(H₃SiO₄)₂(H₂O)₄]⁺ + H₂O.", "ωB97M-V": 7.7, "PBE0-D3(BJ)": 7.8, "r²SCAN-D4": 7.1}], "agreement": {"margin": 0.5, "all methods": {"on_each_member's_sign": {"agree": 5, "disagree": 0, "too_close_to_tell": 1}, "on_each_pair's_order": {"agree": 13, "disagree": 1, "too_close_to_tell": 1}}, "PBE0-D3(BJ) against ωB97M-V": {"on_each_member's_sign": {"agree": 5, "disagree": 0, "too_close_to_tell": 1}, "on_each_pair's_order": {"agree": 13, "disagree": 1, "too_close_to_tell": 1}, "mean_difference": -0.283, "mean_absolute_difference_as_percent_of_the_mean_size": 16.2, "mean_absolute_difference_in_changes_between_members_as_percent_of_their_mean_size": 35.6}, "r²SCAN-D4 against ωB97M-V": {"on_each_member's_sign": {"agree": 5, "disagree": 0, "too_close_to_tell": 1}, "on_each_pair's_order": {"agree": 14, "disagree": 0, "too_close_to_tell": 1}, "mean_difference": -0.8, "mean_absolute_difference_as_percent_of_the_mean_size": 14.1, "mean_absolute_difference_in_changes_between_members_as_percent_of_their_mean_size": 18.0}, "CCSD(T) against ωB97M-V": {"on_each_member's_sign": {"agree": 2, "disagree": 0, "too_close_to_tell": 1}, "on_each_pair's_order": {"agree": 3, "disagree": 0}, "mean_difference": 1.03, "mean_absolute_difference_as_percent_of_the_mean_size": 18.6, "mean_absolute_difference_in_changes_between_members_as_percent_of_their_mean_size": 4.2}}}, {"quantity": "log₁₀ K of binding, with no outer waters", "methods_and_checks": ["Single points in def2-TZVPD and SMD water, with any CCSD(T) in a local approximation (DLPNO) and near its basis limit, on B3LYP-D4's structures and vibrations of the lowest forms that a learned potential proposed, at 25 °C. Each species' form was chosen by ωB97M-V, allowing for outer waters, and so needn't be its lowest without them, or in another method. Against 553 binding constants that were measured, or follow from measured constants, ωB97M-V's values with no outer waters were 9.3 powers of ten off on average (185% of their mean size), with a mean error of +9.3. The other methods' average misses were: PBE0-D3(BJ) 10.0, r²SCAN-D4 10.1, LC-ωPBE-D3(BJ) 10.4, CCSD(T) 9.1 (on 188). Between like-charged cases that differ only in the ion or the ligand, the 2741 changes were off by 121% of their measured mean size, and 93% of the 1754 of a power of ten or more had the right sign. Within one oxidation state, the 2708 changes were off by 120% of their measured mean size, and 93% of the 1736 of a power of ten or more had the right sign. The check of ωB97M-V, whose marks were 2 powers of ten, 50% and 85%, was missed."], "members": [{"member": "chloride, as Cl⁻", "note": "[ScCl(H₂O)₅]²⁺ + Cl⁻ ⇌ [ScCl₂(H₂O)₅]⁺.", "ωB97M-V": 5.1, "PBE0-D3(BJ)": 4.9, "r²SCAN-D4": 6.4, "LC-ωPBE-D3(BJ)": 4.4, "CCSD(T)": 6.0}, {"member": "fluoride, as F⁻", "note": "[ScF(H₂O)₅]²⁺ + F⁻ ⇌ [ScF₂(H₂O)₄]⁺ + H₂O.", "ωB97M-V": 21.5, "PBE0-D3(BJ)": 21.8, "r²SCAN-D4": 23.2, "LC-ωPBE-D3(BJ)": 20.8, "CCSD(T)": 22.8}, {"member": "glycinate, as C₂H₄NO₂⁻", "note": "[Sc(C₂H₅NO₂)(OH)(H₂O)₄]²⁺ + C₂H₄NO₂⁻ ⇌ [Sc(C₂H₄NO₂)₂(H₂O)₃]⁺ + 2 H₂O.", "ωB97M-V": 11.7, "PBE0-D3(BJ)": 12.9, "r²SCAN-D4": 10.5, "LC-ωPBE-D3(BJ)": 13.4}, {"member": "peroxide, as HO₂⁻", "note": "[Sc(HO₂)(H₂O)₅]²⁺ + HO₂⁻ ⇌ [Sc(HO₂)₂(H₂O)₄]⁺ + H₂O.", "ωB97M-V": 14.9, "PBE0-D3(BJ)": 14.9, "r²SCAN-D4": 17.0, "LC-ωPBE-D3(BJ)": 14.1, "CCSD(T)": 15.8}, {"member": "phosphate, as H₂PO₄⁻", "note": "[Sc(H₂PO₄)(H₂O)₅]²⁺ + H₂PO₄⁻ ⇌ [Sc(H₂PO₄)₂(H₂O)₄]⁺ + H₂O.", "ωB97M-V": 9.7, "PBE0-D3(BJ)": 10.7, "r²SCAN-D4": 10.7, "LC-ωPBE-D3(BJ)": 10.4}, {"member": "silicate, as H₃SiO₄⁻", "note": "[Sc(H₃SiO₄)(H₂O)₅]²⁺ + H₃SiO₄⁻ ⇌ [Sc(H₃SiO₄)₂(H₂O)₄]⁺ + H₂O.", "ωB97M-V": 15.2, "PBE0-D3(BJ)": 15.9, "r²SCAN-D4": 16.0, "LC-ωPBE-D3(BJ)": 15.7}], "agreement": {"margin": 0.5, "all methods": {"on_each_member's_sign": {"agree": 6, "disagree": 0}, "on_each_pair's_order": {"agree": 13, "disagree": 1, "too_close_to_tell": 1}}, "PBE0-D3(BJ) against ωB97M-V": {"on_each_member's_sign": {"agree": 6, "disagree": 0}, "on_each_pair's_order": {"agree": 14, "disagree": 0, "too_close_to_tell": 1}, "mean_difference": 0.5, "mean_absolute_difference_as_percent_of_the_mean_size": 4.4, "mean_absolute_difference_in_changes_between_members_as_percent_of_their_mean_size": 10.2}, "r²SCAN-D4 against ωB97M-V": {"on_each_member's_sign": {"agree": 6, "disagree": 0}, "on_each_pair's_order": {"agree": 13, "disagree": 0, "too_close_to_tell": 2}, "mean_difference": 0.95, "mean_absolute_difference_as_percent_of_the_mean_size": 10.4, "mean_absolute_difference_in_changes_between_members_as_percent_of_their_mean_size": 19.2}, "LC-ωPBE-D3(BJ) against ωB97M-V": {"on_each_member's_sign": {"agree": 6, "disagree": 0}, "on_each_pair's_order": {"agree": 14, "disagree": 0, "too_close_to_tell": 1}, "mean_difference": 0.117, "mean_absolute_difference_as_percent_of_the_mean_size": 6.5, "mean_absolute_difference_in_changes_between_members_as_percent_of_their_mean_size": 17.6}, "CCSD(T) against ωB97M-V": {"on_each_member's_sign": {"agree": 3, "disagree": 0}, "on_each_pair's_order": {"agree": 3, "disagree": 0}, "mean_difference": 1.03, "mean_absolute_difference_as_percent_of_the_mean_size": 7.5, "mean_absolute_difference_in_changes_between_members_as_percent_of_their_mean_size": 2.4}}}, {"quantity": "the product's shortest bond from the centre to that ligand, in Å", "methods_and_checks": ["B3LYP-D4 in C-PCM water, with no outer waters. Each species' form was chosen by ωB97M-V, allowing for outer waters, and so needn't be its lowest without them, or in another method."], "members": [{"member": "chloride, as Cl⁻", "note": "In [ScCl₂(H₂O)₅]⁺.", "B3LYP-D4": 2.413}, {"member": "fluoride, as F⁻", "note": "In [ScF₂(H₂O)₄]⁺.", "B3LYP-D4": 1.913}, {"member": "glycinate, as C₂H₄NO₂⁻", "note": "In [Sc(C₂H₄NO₂)₂(H₂O)₃]⁺.", "B3LYP-D4": 2.086}, {"member": "peroxide, as HO₂⁻", "note": "In [Sc(HO₂)₂(H₂O)₄]⁺.", "B3LYP-D4": 2.028}, {"member": "phosphate, as H₂PO₄⁻", "note": "In [Sc(H₂PO₄)₂(H₂O)₄]⁺.", "B3LYP-D4": 2.018}, {"member": "silicate, as H₃SiO₄⁻", "note": "In [Sc(H₃SiO₄)₂(H₂O)₄]⁺.", "B3LYP-D4": 1.967}]}]}